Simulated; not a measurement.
{"formula": "TiNb5Co6", "space_group": "Immm", "property": "electric field gradients and quadrupole couplings", "method": {"name": "r²SCAN", "program": "dft", "known_error": "In our tests on 74 crystals, none a known magnet or with a U, 83 quadrupole couplings lay typically 10% from the measured ones, but small ones can be far off, and in four salts with nearly degenerate d orbitals Fe's Mössbauer splittings were mostly 1.6 to 3 times too large."}, "notes": ["The gradients are for atoms at rest. Vzz is the tensor's principal value of largest size. A coupling is the size of eQVzz/h, for the isotope's tabulated quadrupole moment Q (Stone, IAEA, INDC(NDS)-0833, 2021). A site's number counts its element's sites in the structure's order.", "The gradients are those of the magnetic state, whose order, uneven filling of the orbitals or slight distortion can give a site a gradient or an asymmetry that the structure's symmetry forbids. Where it makes a site's atoms differ, the largest is given. An NQR line leaves out the hyperfine field of that order, which would split it.", "The remaining notes are on the crystal's structure and ground state.", "r²SCAN puts the magnetic metals Cr, Fe and Co too low in energy beside many of their compounds, so one that has been made can seem unstable, most of all where that element is among its competing phases.", "r²SCAN can give a metal moments that are too large, or that the real one lacks, and can choose the wrong order."], "caution": "Some of these results are doubtful; see the notes after them.", "structure": {"cell": {"a": 4.339, "b": 6.136, "c": 13.005}, "sites": [["Ti", "2a", 0, 0, 0], ["Nb", "2d", 0.5, 0, 0.5], ["Nb", "4i", 0, 0, 0.3341], ["Nb", "4j", 0.5, 0, 0.1678], ["Co", "4h", 0, 0.2574, 0.5], ["Co", "8l", 0, 0.2464, 0.1647]], "relaxed_in": "r²SCAN", "starting_structure": "a calculated one from the Alexandria database"}, "values": {"sites": {"Ti": {"Vzz_1e21_V_per_m2": 0.26, "asymmetry": 0.98, "isotope": "49Ti", "quadrupole_coupling_size_MHz": 1.54, "highest_NQR_line_MHz": 0.297}, "Nb1": {"Vzz_1e21_V_per_m2": 1.25, "asymmetry": 0.62, "Vzz_axis": "along b", "isotope": "93Nb", "quadrupole_coupling_size_MHz": 9.7, "highest_NQR_line_MHz": 1.56}, "Nb2": {"Vzz_1e21_V_per_m2": 0.21, "asymmetry": 0.17, "Vzz_axis": "along a", "isotope": "93Nb", "quadrupole_coupling_size_MHz": 1.62, "highest_NQR_line_MHz": 0.269}, "Nb3": {"Vzz_1e21_V_per_m2": -0.64, "asymmetry": 0.59, "Vzz_axis": "along b", "isotope": "93Nb", "quadrupole_coupling_size_MHz": 4.94, "highest_NQR_line_MHz": 0.8}, "Co1": {"Vzz_1e21_V_per_m2": 0.34, "asymmetry": 0.05, "isotope": "59Co", "quadrupole_coupling_size_MHz": 3.46, "highest_NQR_line_MHz": 0.741}, "Co2": {"Vzz_1e21_V_per_m2": 0.46, "asymmetry": 0.33, "isotope": "59Co", "quadrupole_coupling_size_MHz": 4.64, "highest_NQR_line_MHz": 0.983}}}, "ground_state": {"method": "r²SCAN", "program": "dft", "energy_above_hull_meV_per_atom": 4, "magnetic_order": "ferromagnetic"}, "notes_on_the_results": {"notes": ["At Nb2, a coarser mesh of k-points changes the gradient by 20%.", "By Löwdin's projections, Nb1's d orbitals hold 4.51 electrons, and dxy + dx²−y² − (dxz + dyz)/2 − dz² is 0.00, with z along the axis of Vzz; Nb2's d orbitals hold 4.47 electrons, and dxy + dx²−y² − (dxz + dyz)/2 − dz² is +0.01, with z along the axis of Vzz; Nb3's d orbitals hold 4.52 electrons, and dxy + dx²−y² − (dxz + dyz)/2 − dz² is 0.00, with z along the axis of Vzz. These counts move charge from anions to cations, so they compare only between sites with like neighbours, and to about 0.03 electron. A positive imbalance makes Vzz more positive, but uneven p orbitals, which aren't counted, often outweigh it.", "At Ti, Co1 and Co2, a coarser mesh of k-points may change the gradient by up to a quarter, or by 0.04 × 10²¹ V/m² where it is small.", "Where the asymmetry is near 1, Vzz's sign and axis say little."]}, "run_times": {"this_property": ["r²SCAN single point with electric field gradients, 2 runs (12 atoms, spin-polarised): 45 s (540 k-points) and 50 s (1,125 k-points) on 16 vCPUs.", "r²SCAN single point (12 atoms, 540 k-points, spin-polarised): 53 s on 16 vCPUs (Intel Xeon).", "Together these used 39 vCPU-minutes."]}}